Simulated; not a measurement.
{"formula": "Fr2CuF8", "space_group": "I4/mmm", "property": "refractive index and optical absorption", "method": {"name": "r²SCAN by independent particles, moved to HSE06's gap, without excitons, local fields, phonons or spin–orbit coupling", "program": "dft", "known_error": "We have no test on magnets, and in our tests on 54 other crystals with direct gaps over 1.2 eV, it missed the refractive index measured below the gap by 3% on average."}, "notes": ["The onsets share the error of HSE06's gap. In our tests on 44 magnetic insulators of 3d metals, HSE06 missed the measured gap, mostly an edge of absorption, by 0.7 eV on average, and was usually too wide.", "The remaining notes are on the crystal's structure and ground state.", "Nearly all the compounds of Fr from which the hull is built are copies of like elements' compounds, so a missing competing phase is likelier than usual.", "r²SCAN can choose the wrong magnetic order, or give one to a crystal that really has none."], "caution": "Some of these results are doubtful; see the notes after them.", "structure": {"cell": {"a": 6.388, "c": 9.792}, "sites": [["Fr", "4d", 0, 0.5, 0.25], ["Cu", "2a", 0, 0, 0], ["F", "4e", 0, 0, 0.1954], ["F", "4e", 0, 0, 0.4267], ["F", "8h", 0.1967, 0.1967, 0]], "relaxed_in": "r²SCAN", "starting_structure": "a guess, made by putting other elements into another crystal's structure, with its cell estimated from like compounds, by learned potentials and a fit to DFT's volumes"}, "values": {"refractive_index_at_long_wavelengths": 1.72, "electronic_permittivity": 2.98, "refractive_index_at_589_nm": 1.81, "refractive_index_at_589_nm_by_polarisation": {"across c": 1.71, "along c": 2.01}, "birefringence_at_long_wavelengths": 0.198, "birefringence_at_589_nm": 0.295, "abbe_number": null, "onset_of_direct_absorption_at_1_per_μm_eV": 3.04, "onset_above_band_gap_eV": 0.76, "onset_of_direct_absorption_at_10_per_μm_eV": 3.07, "direct_absorption_at_589_nm_per_μm": 0, "efficiency_of_an_ideal_solar_cell_0.5_μm_thick_by_direct_absorption_percent": 3.5}, "ground_state": {"method": "r²SCAN", "program": "dft", "energy_above_hull_meV_per_atom": 0, "magnetic_order": "antiferromagnetic"}, "notes_on_the_results": {"notes": ["Every transition is moved up by 1.62 eV, which makes the least direct gap 2.28 eV, as in HSE06. That is also its band gap.", "The transition across r²SCAN's least direct gap is forbidden or nearly so: its Kane energy 2|p|²/m is under 0.01 eV. No transition at that point up to 3.0 eV higher has a mean Kane energy of 1 eV.", "Direct absorption that is under 1 per μm, but can still matter in a thick piece, begins at the least direct gap of 2.28 eV.", "Some polarisation reaches 1 per μm at 3.04 eV, and at 3.14 eV all of them do, a spread of 0.10 eV. By axis, it is first reached at 3.05 eV across c and 3.04 eV along c.", "Up to 9 eV, the mean ε₂, smoothed by 0.1 eV, has 6 peaks, of which the lowest in energy and the most prominent are 2.1 at 3.1 eV, 4.3 at 4.0 eV, 2.1 at 4.6 eV and 4.3 at 5.5 eV.", "The mean index rises by 0.0955 from 656 to 486 nm, for an Abbe number of 8.5, which doesn't count, since the crystal absorbs at or near those wavelengths.", "The mean indices, the absorption, its onsets and the efficiency are from n and k averaged over the three principal polarisations, whose permittivities are the eigenvalues of the complex tensor. The electronic permittivity is the mean of those eigenvalues in the static limit, and so needn't be the mean index squared.", "Sunlight (AM1.5G) offers 9.3 mA/cm² above the band gap of 2.28 eV, of which a film 500 nm thick on a mirror, with no reflection at its front, absorbs 2.0. With only the radiative loss of a perfect absorber with that gap, a film's efficiency would be 3.5%. That is as uncertain as the absorption near the edge.", "At photon energies where a polarisation has a negative ε₁ and an ε₂ under 0.05, it reflects light and hardly absorbs it, so its k counts as zero in the absorption, the onsets and the efficiency.", "The shift exceeds the gap that it corrects, so the strength of the absorption near the edge is uncertain. Where that absorption is strong, the index is uncertain too, even at long wavelengths. In a magnet one shift for all transitions is crude, and those within an ion's own shell, which colour many such crystals, are missing.", "The order of its spins splits polarisations that the given structure makes alike, so the spread of the onsets is unsure, and the birefringence may owe something to that order.", "The remaining notes are on the crystal's structure and ground state.", "The crystal's relaxation began in space group C2/m with 11 atoms in the primitive cell, and ended within 0.03 Å of the higher symmetry of space group I4/mmm.", "Without a U, the gap in r²SCAN of a compound with moments on an open d shell can be several times too narrow."]}, "run_times": {"this_property": ["HSE06 single point with band energies, 2 runs (22 atoms, 12 k-points, bands at 9 k-points, spin-polarised): 9.4 to 15 min each on 32 vCPUs (Intel Xeon).", "PBEsol+U single point (22 atoms, 12 k-points, spin-polarised): 51 s on 4 vCPUs (Intel Xeon).", "PBEsol+U single point (22 atoms, 12 k-points, spin-polarised): 26 s on 16 vCPUs (Intel Xeon).", "PBEsol+U search for the lowest filling of the orbitals (22 atoms, 12 k-points, spin-polarised, light settings): 29 s on 4 vCPUs (Intel Xeon).", "r²SCAN single point with independent-particle optics (22 atoms, 108 k-points, 79 empty bands, k·p interpolation between the k-points, spin-polarised): 47 min on 16 vCPUs (Intel Xeon).", "r²SCAN single point with independent-particle optics (22 atoms, 108 k-points, 1 k-point for the optics, 31 empty bands, spin-polarised): 7.2 min on 4 vCPUs (Intel Xeon).", "Together these used 26 vCPU-hours."]}}